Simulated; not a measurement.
{"step": "WO2Br2* → WO2Br* + Br*", "face": "W(110)", "about": "Part of a network of reactions for the thermal atomic layer deposition of W on itself. The slab was cut from the crystal at rev-vdW-DF2's lattice (a = 3.172 Å), and is 6.7 Å thick, with its lowest 50% of atoms held. In rev-vdW-DF2's tests of this slab with Cl, CO and an adatom, a finer k-mesh than the energies' moved an energy of adsorption by up to 0.04 eV (2.1%), a wider cell (where the site was the same) by 0.010 eV (0.5%), and more held layers by 0.02 eV (0.8%), where the percentages are of those energies' mean size.", "method": "Plane-wave PAW DFT in our DFT code. rev-vdW-DF2 made the structures and vibrations, from starts that learned potentials proposed, and r²SCAN+rVV10, optB88-vdW and RPBE are single points on those structures. optB88-vdW is close kin to rev-vdW-DF2, so their agreement shows little, and RPBE has no dispersion, so it binds large fragments too weakly. A star marks what is adsorbed. Each fragment is alone in its cell on a clean face, where a film that grows is crowded and rough. Energies are electronic, with no zero-point energy unless they say so. The slab is W64, with its lowest 32 atoms held, in a cell of 1.14 nm² by 22.5 Å, with a dipole correction. Its k-mesh is 3×3 for structures and 3×3 for energies, which are extrapolated from a Gaussian smearing of 0.2 eV. Each energy had a search for lower electronic states. rev-vdW-DF2's also tested for a magnet, and the other methods have spin only where it found one. Wavenumbers are with the slab held still, so by the reduced mass the stretch of a bond to one of its atoms is too low, by up to about half where that atom is much the lighter. Reactants and products are each at their lowest found, and apart, from runs that aren't among those timed here. Free molecules and solids were relaxed in rev-vdW-DF2 too, in cells and meshes of their own, and each method has one cutoff for them and the slab. Atoms count as bonded within 1.22 times the sum of their covalent radii plus 0.1 Å, and hollows of different stacking aren't told apart.", "search": "The learned potential PET-MAD began 18 scans and 40 guesses with the bonds half made, and refined the lowest, which it also tried at 24 other places. Another learned potential climbed from 32 copies of the lowest tops. DFT tried 4 of the lowest paths, and a lower one may exist. Moves between sites and conformers are taken to be faster than the step. One calculator jumped between all these structures, which is the likely cause of any warning on its trajectory's energy.", "known_errors": ["Against 15 barriers of small molecules on Ru, Rh, Ir and NiAl, derived from measurements (three are those of functionals that match molecular beams, one of them RPBE), the mean absolute error was 0.41 eV (46% of the mean size) in rev-vdW-DF2, 0.50 (55%) in r²SCAN+rVV10, 0.35 (39%) in optB88-vdW and 0.16 (18%) in RPBE. On average rev-vdW-DF2 put the 7 from the gas 0.56 eV (77%) too low, the 5 splittings on the surface 0.29 eV (31%) too low and the 3 recombinations 0.28 eV (22%) too high. In rev-vdW-DF2, 29 differences between them of over 0.2 eV (0.87 on average) were 58% off, and 86% had the right sign. So rev-vdW-DF2 missed our pass mark (0.2 eV and 25%, with differences under 50% off and 85% right in sign). RPBE met it. Trends between faces are barely tested. No measured case had a halogen, a precursor or a large ligand, or was on Mo or a silicide.", "In all 26 whole reactions that were checked against tabulated enthalpies (of metal halides, carbonyls and RuO₄), all four methods put the way from the gaseous precursor to the film too far uphill, by a mean 1.6 to 1.9 eV a molecule (47% to 57% of the mean size). Their spread doesn't show this error, and how it's shared among the steps is unknown.", "A random 162 steps were searched again on PET-MAD alone, about three times as hard and from another seed. In rev-vdW-DF2 its top was over 0.1 eV lower (about 14% of a typical barrier) in 24, and that much higher in 11. Only 10 of the lower ones were converged saddles that lead to the products, and those were at most 0.5 eV lower.", "As a test of the program alone, VASP made r²SCAN+rVV10 single points on the same structures for 1099 steps of smaller fragments without spin. Its barriers differed from our DFT code's by a mean 0.004 eV (0.6% of their mean size), and by at most 0.03."], "outcome": "The top is a saddle that was converged on DFT's forces, with a negative curvature along its mode. DFT relaxations from its two sides gave the structures before and after it. Those could stop at 0.05 eV/Å, so either may be a shelf and no true minimum.", "top_above_the_free_molecule_eV": {"rev-vdW-DF2": -4.41, "r²SCAN+rVV10": -4.96, "optB88-vdW": -4.38, "RPBE": -2.63, "range": "2.33 eV, 57% of their mean size (0.58 eV without RPBE)", "signs": "agree"}, "reaction_energy_eV": {"rev-vdW-DF2": -0.23, "r²SCAN+rVV10": -0.32, "optB88-vdW": -0.24, "RPBE": -0.35, "range": "0.12 eV, 42% of their mean size (0.09 eV without RPBE)", "signs": "agree"}, "in_rev-vdW-DF2": {"apart": {"WO2Br2*": "W to 4 W; Br to 1 W; Br to 3 W; O to 1 W (×2)", "WO2Br*": "W to 4 W; O to 3 W; O to 1 W", "Br*": "Br to 3 W"}, "along_the_path": {"before": {"eV_against_the_top_on_the_structures_mesh": -0.12, "parting_W1–Br3_Å": 2.82, "bonded": "W to 3 W; Br to 2 W (×2); O to 1 W (×2)"}, "top": {"eV_against_the_top_on_the_structures_mesh": 0.0, "parting_W1–Br3_Å": 3.47, "bonded": "W to 3 W; Br to 1 W; Br to 2 W; O to 1 W (×2)"}, "after": {"eV_against_the_top_on_the_structures_mesh": -0.45, "parting_W1–Br3_Å": 4.25, "bonded": "W to 3 W; Br to 3 W; O to 1 W (×2)"}}, "at_the_top": {"bonds_to_the_slab_Å": {"W1–W(s)": [2.5, 2.86, 2.89], "Br2–W(s)": [2.89], "Br3–W(s)": [2.67, 2.71], "O4–W(s)": [2.04], "O5–W(s)": [2.02]}, "own_bonds_Å": {"W1–Br2": 2.6, "W1–O4": 1.82, "W1–O5": 1.85}, "bader_charge_e": -1.63, "bader_charges_e": {"W1": 1.39, "Br2": -0.5, "Br3": -0.5, "O4": -1.0, "O5": -1.03}, "work_function_eV": {"clean": 5.02, "with_it": 4.82}, "d_band_centre_of_the_bonded_atoms_when_clean_eV": 0.0, "largest_move_of_a_slab_atom_Å": 0.23, "wavenumbers_cm-1": "52i 39 53 68 83 90 153 162 180 193 245 404 442 674 716", "structure_Å": "W1 0.00 0.00 2.18; Br2 -2.50 0.38 2.79; Br3 -0.23 3.46 2.29; O4 0.07 -1.82 2.18; O5 1.73 0.66 2.22; W(s) 0.14 -2.01 0.15; W(s) -0.80 0.64 -0.10; W(s) 2.01 0.67 0.22; W(s) -3.52 0.65 0.10; W(s) -1.69 3.27 0.02; W(s) 1.11 3.25 0.00"}}, "notes": ["No barrier was sought between the gas and its adsorbed state."], "doubts": ["Some of these results are doubtful; see the notes after them."], "notes_on_the_results": {"doubts": ["WO2Br2* is 0.23 eV higher in rev-vdW-DF2 in the lowest pose found with no bond past the usual limit."]}, "run_times": ["a search for a fragment's poses with the learned potential PET-MAD (69 atoms): 439 s on 16 vCPUs (Intel Xeon).", "a search for a step's saddles with the learned potential PET-MAD (69 atoms): 437 s on 16 vCPUs (Intel Xeon).", "rev-vdW-DF2 search for a saddle and its ends in our DFT code, with the learned potential PET-MAD choosing the steps, 4 runs (69 atoms): 396 to 2,118 s each on 16 vCPUs (AMD EPYC, Intel Xeon).", "rev-vdW-DF2 relaxation of a slab in our DFT code (64 atoms): 78 s on 16 vCPUs (Intel Xeon).", "rev-vdW-DF2 single point on a slab in our DFT code, with a search for lower electronic states, 3 runs (64 to 69 atoms): 35 to 515 s each on 16 vCPUs (AMD EPYC, Intel Xeon).", "r²SCAN+rVV10 single point on a slab in our DFT code, with a search for lower electronic states, 2 runs (64 to 69 atoms): 189 to 196 s each on 16 vCPUs (Intel Xeon).", "optB88-vdW single point on a slab in our DFT code, with a search for lower electronic states, 2 runs (64 to 69 atoms): 75 to 114 s each on 16 vCPUs (AMD EPYC, Intel Xeon).", "RPBE single point on a slab in our DFT code, with a search for lower electronic states, 2 runs (64 to 69 atoms): 36 to 55 s each on 16 vCPUs (AMD EPYC).", "searches for saddles and their ends with a learned potential, and not DFT (69 atoms): 12 s on one shared H100.", "rev-vdW-DF2 force constants of an adsorbate by finite differences in our DFT code (69 atoms): 1,293 s on 16 vCPUs (Intel Xeon)."]}